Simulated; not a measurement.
{"formula": "C11H24BrNO2", "space_group": "P-1", "property": "orbital make-up of the electronic states", "method": {"name": "r²SCAN+rVV10, with Löwdin's projections of the states", "program": "our DFT code", "known_error": "In our tests on 61 crystals, our DFT code and VASP agreed within 0.05 eV on a centre and 1 point on a share nine times in ten, but another choice of orbitals often changes a share by 10 to 60% of itself, and typically moves a centre by 0.1 eV, or by 0.3 for an early metal's d and 0.7 for a metal's p."}, "notes": ["Our DFT code projects the states on free atoms' orbitals, made orthogonal by Löwdin's method, and our own script averages over energy, so counts and shares are approximate.", "A shell's centre is the mean energy of the middle 80% of its filled states, over all its element's atoms, and its marks are the means around their 10% and 90% points. Its count includes its share of the bonds, so a formally empty shell has one too.", "What a shell has below the lowest energy that is counted, as in the 2s bands of N, O and F, is left out, so its count can be short.", "Energies are from the valence-band top, and states are counted down to −12 eV. A shell may have gaps between its marks, so its centre is a mean and needn't be a level. Weight in a distant band can pull a mark far out, and the centre too.", "The shares of the highest filled and the lowest empty state are means over any states that are degenerate with them. Those within 0.3 eV can differ, since a flatter band nearby can outweigh that state.", "The rest of the states lies in shells that aren't named, such as most elements' outer s, or in no orbital, as between the atoms.", "These states are calculated without spin–orbit coupling, which would split Br 4p.", "The remaining notes are on the crystal's structure and ground state.", "In a crystal of molecules, the gap in r²SCAN+rVV10 was typically 35 to 45% narrower than by G₀W₀ in our tests."], "structure": {"cell": {"a": 6.923, "b": 7.204, "c": 13.491, "alpha": 85.09, "beta": 86.07, "gamma": 79.95}, "sites": [["C", "2i", 0.0337, 0.2875, 0.3027], ["C", "2i", 0.0439, 0.2205, 0.4129], ["C", "2i", 0.0653, 0.2548, 0.0888], ["C", "2i", 0.0935, 0.8249, 0.7463], ["C", "2i", 0.2027, 0.916, 0.9026], ["C", "2i", 0.2049, 0.2359, 0.5741], ["C", "2i", 0.1947, 0.304, 0.4641], ["C", "2i", 0.263, 0.579, 0.8678], ["C", "2i", 0.3612, 0.3088, 0.6273], ["C", "2i", 0.3919, 0.9708, 0.8575], ["C", "2i", 0.4307, 0.7748, 0.4079], ["H", "2i", 0.0228, 0.5609, 0.7052], ["H", "2i", 0.0242, 0.9735, 0.745], ["H", "2i", 0.0369, 0.2809, 0.0099], ["H", "2i", 0.0601, 0.2764, 0.6119], ["H", "2i", 0.1009, 0.744, 0.5487], ["H", "2i", 0.0819, 0.0659, 0.4205], ["H", "2i", 0.0878, 0.0413, 0.8982], ["H", "2i", 0.1207, 0.3731, 0.1151], ["H", "2i", 0.1675, 0.1235, 0.1029], ["H", "2i", 0.1598, 0.4588, 0.4564], ["H", "2i", 0.1824, 0.266, 0.2683], ["H", "2i", 0.1927, 0.4708, 0.8408], ["H", "2i", 0.2399, 0.8148, 0.7098], ["H", "2i", 0.2224, 0.868, 0.9812], ["H", "2i", 0.2358, 0.0807, 0.5804], ["H", "2i", 0.2864, 0.5484, 0.9471], ["H", "2i", 0.3385, 0.2661, 0.425], ["H", "2i", 0.3418, 0.2746, 0.7076], ["H", "2i", 0.3398, 0.4637, 0.6165], ["H", "2i", 0.3216, 0.7263, 0.3663], ["H", "2i", 0.4012, 0.5896, 0.8262], ["H", "2i", 0.4027, 0.7364, 0.4871], ["H", "2i", 0.4087, 0.9291, 0.397], ["H", "2i", 0.5455, 0.166, 0.8719], ["O", "2i", 0.4199, 0.1238, 0.8993], ["O", "2i", 0.5015, 0.8905, 0.795], ["N", "2i", 0.1265, 0.7643, 0.8556], ["Br", "2i", 0.2032, 0.7035, 0.1605]], "relaxed_in": "r²SCAN+rVV10", "starting_structure": "a measured one from the Crystallography Open Database"}, "values": {"filled_shells": {"C 2p": {"electrons_per_atom": 3.0, "centre_eV": -4.41, "lower_mark_eV": -8.1, "upper_mark_eV": -1.7}, "H 1s": {"electrons_per_atom": 0.7, "centre_eV": -4.7, "lower_mark_eV": -9.4, "upper_mark_eV": -1.7}, "O 2p": {"electrons_per_atom": 4.6, "centre_eV": -4.05, "lower_mark_eV": -8.2, "upper_mark_eV": -1.1}, "N 2p": {"electrons_per_atom": 2.6, "centre_eV": -6.26, "lower_mark_eV": -9.8, "upper_mark_eV": -3.7}, "Br 4p": {"electrons_per_atom": 5.7, "centre_eV": -0.16, "lower_mark_eV": -0.8, "upper_mark_eV": 0.0}}, "shares_within_0.3_eV_of_the_valence_band_top_percent": {"Br 4p": 89, "C 2p": 5, "O 2p": 3, "H 1s": 1, "the rest": 1}, "shares_within_0.3_eV_of_the_conduction_band_bottom_percent": {"C 2p": 50, "O 2p": 33, "H 1s": 9, "Br 4p": 1, "the rest": 6}, "shares_of_the_highest_filled_state_percent": {"Br 4p": 91, "C 2p": 6, "O 2p": 1, "the rest": 1}, "shares_of_the_lowest_empty_state_percent": {"C 2p": 50, "O 2p": 33, "H 1s": 9, "Br 4p": 1, "the rest": 7}}, "ground_state": {"method": "r²SCAN+rVV10", "program": "our DFT code", "energy_above_hull_meV_per_atom": 102, "magnetic_order": "none"}, "notes_on_the_results": {"notes": ["The remaining notes are on the crystal's structure and ground state.", "Its volume ends 8% smaller than in the measured structure from which it began. The calculation leaves out thermal and zero-point expansion."]}, "run_times": {"this_property": ["Our DFT code, r²SCAN+rVV10 single point with density of states (78 atoms, 48 k-points, 320-point k-mesh for the density of states): 4.5 min on 16 vCPUs (Intel Xeon)."]}}